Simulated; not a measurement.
{"series": "Core levels of the products of the adsorption of the compounds MCp2 on bare Rh(111)", "what_changes": "the central atom M", "about": "These values are gathered from the members' own records, and the series may have further members that aren't given here. A pair of members is compared in the methods that have both. The methods disagree on it if two put it in opposite orders, each by more than any stated margin, and it's otherwise too close to tell if one is within that margin. Signs are counted likewise. A percentage is null where the mean size is within the margin. Agreement between methods doesn't show that they're right.", "quantities": [{"quantity": "shift of the named atom's line from the free molecule's, in eV", "methods_and_checks": ["Plane-wave PAW DFT in VASP 6.6.1, as the difference of total energies with and without a core hole, corrected on a surface for the hole's periodic images. Each functional takes the same structure, which r²SCAN+rVV10 in our DFT code relaxed, mostly from a learned potential's proposal. Each element's binding energies are tied to one measured line, so the functionals' agreement on their size shows little, and it's their changes between members that test them. The runs have a frozen core, and on our test molecules r²SCAN's 2p shifts of Al, Si, P and S were on average 6 to 7% larger than all-electron PySCF's, by up to 0.6 eV, and some metals' were off by as large a share or more. A small shift whose initial- and final-state parts nearly cancel can be off by a larger one. A member with unlike atoms of an element gives the sort that its note names. Unless the quantity names an element, that atom can be of another element from one member to the next, as the one that binds comes first. Outside metals each face has its own zero, its vacuum level, so a change of binding energy between faces includes that of their potentials, and spectra wouldn't show it as it stands. Members can differ in their site and coverage, and their own records have the known errors."], "members": [{"member": "MgCp2", "note": "2p3/2 of Mg in C5H5Mg, bonded to 5 C, and to 3 Rh of the surface; counted from free MgCp2's Mg bonded to 10 C; its sort is unchecked against measurements", "r²SCAN": -2.03, "RPBE": -2.05, "PBEsol": -1.83}, {"member": "RuCp2", "note": "3d5/2 of Ru in C5H5Ru, bonded to 5 C, and to 3 Rh of the surface; counted from free RuCp2's Ru bonded to 10 C; its sort is unchecked against measurements", "r²SCAN": -0.94, "RPBE": -1.0, "PBEsol": -0.73}], "agreement": {"margin": 0.1, "all methods": {"on_each_member's_sign": {"agree": 2, "disagree": 0}, "on_each_pair's_order": {"agree": 1, "disagree": 0}}, "RPBE against r²SCAN": {"on_each_member's_sign": {"agree": 2, "disagree": 0}, "on_each_pair's_order": {"agree": 1, "disagree": 0}, "mean_difference": -0.04, "mean_absolute_difference_as_percent_of_the_mean_size": 2.7, "mean_absolute_difference_in_changes_between_members_as_percent_of_their_mean_size": 3.7}, "PBEsol against r²SCAN": {"on_each_member's_sign": {"agree": 2, "disagree": 0}, "on_each_pair's_order": {"agree": 1, "disagree": 0}, "mean_difference": 0.205, "mean_absolute_difference_as_percent_of_the_mean_size": 13.8, "mean_absolute_difference_in_changes_between_members_as_percent_of_their_mean_size": 0.9}}}, {"quantity": "C 1s binding energy from the Fermi level, in eV", "methods_and_checks": ["Plane-wave PAW DFT in VASP 6.6.1, as the difference of total energies with and without a core hole, corrected on a surface for the hole's periodic images. Each functional takes the same structure, which r²SCAN+rVV10 in our DFT code relaxed, mostly from a learned potential's proposal. Each element's binding energies are tied to one measured line, so the functionals' agreement on their size shows little, and it's their changes between members that test them. The runs have a frozen core, and on our test molecules r²SCAN's 2p shifts of Al, Si, P and S were on average 6 to 7% larger than all-electron PySCF's, by up to 0.6 eV, and some metals' were off by as large a share or more. A small shift whose initial- and final-state parts nearly cancel can be off by a larger one. A member with unlike atoms of an element gives the sort that its note names. Unless the quantity names an element, that atom can be of another element from one member to the next, as the one that binds comes first. Outside metals each face has its own zero, its vacuum level, so a change of binding energy between faces includes that of their potentials, and spectra wouldn't show it as it stands. Members can differ in their site and coverage, and their own records have the known errors."], "members": [{"member": "MgCp2", "note": "1s of C in C5H5, bonded to H and 2 C, and to Rh of the surface; its sort is unchecked against measurements", "r²SCAN": 284.08, "RPBE": 284.11, "PBEsol": 284.18}, {"member": "RuCp2", "note": "1s of C in C5H5, bonded to H and 2 C, and to Rh of the surface; its sort is unchecked against measurements", "r²SCAN": 284.18, "RPBE": 284.2, "PBEsol": 284.28}], "agreement": {"margin": 0.1, "all methods": {"on_each_member's_sign": {"agree": 2, "disagree": 0}, "on_each_pair's_order": {"agree": 0, "disagree": 0, "too_close_to_tell": 1}}, "RPBE against r²SCAN": {"on_each_member's_sign": {"agree": 2, "disagree": 0}, "on_each_pair's_order": {"agree": 0, "disagree": 0, "too_close_to_tell": 1}, "mean_difference": 0.025, "mean_absolute_difference_as_percent_of_the_mean_size": 0.0, "mean_absolute_difference_in_changes_between_members_as_percent_of_their_mean_size": 10.0}, "PBEsol against r²SCAN": {"on_each_member's_sign": {"agree": 2, "disagree": 0}, "on_each_pair's_order": {"agree": 0, "disagree": 0, "too_close_to_tell": 1}, "mean_difference": 0.1, "mean_absolute_difference_as_percent_of_the_mean_size": 0.0, "mean_absolute_difference_in_changes_between_members_as_percent_of_their_mean_size": 0.0}}}, {"quantity": "shift from the substrate's own line, of a surface atom that the species has changed, in eV", "methods_and_checks": ["Plane-wave PAW DFT in VASP 6.6.1, as the difference of total energies with and without a core hole, corrected on a surface for the hole's periodic images. Each functional takes the same structure, which r²SCAN+rVV10 in our DFT code relaxed, mostly from a learned potential's proposal. Each element's binding energies are tied to one measured line, so the functionals' agreement on their size shows little, and it's their changes between members that test them. The runs have a frozen core, and on our test molecules r²SCAN's 2p shifts of Al, Si, P and S were on average 6 to 7% larger than all-electron PySCF's, by up to 0.6 eV, and some metals' were off by as large a share or more. A small shift whose initial- and final-state parts nearly cancel can be off by a larger one. A member with unlike atoms of an element gives the sort that its note names. Unless the quantity names an element, that atom can be of another element from one member to the next, as the one that binds comes first. Outside metals each face has its own zero, its vacuum level, so a change of binding energy between faces includes that of their potentials, and spectra wouldn't show it as it stands. Members can differ in their site and coverage, and their own records have the known errors."], "members": [{"member": "MgCp2", "note": "3d5/2 of surface Rh bonded to 9 Rh, and to C of the species; its sort is unchecked against measurements", "r²SCAN": -0.2, "RPBE": -0.21, "PBEsol": -0.22}, {"member": "RuCp2", "note": "3d5/2 of surface Rh bonded to 9 Rh, and to C of the species; its sort is unchecked against measurements", "r²SCAN": -0.16, "RPBE": -0.18, "PBEsol": -0.19}], "agreement": {"margin": 0.1, "all methods": {"on_each_member's_sign": {"agree": 2, "disagree": 0}, "on_each_pair's_order": {"agree": 0, "disagree": 0, "too_close_to_tell": 1}}, "RPBE against r²SCAN": {"on_each_member's_sign": {"agree": 2, "disagree": 0}, "on_each_pair's_order": {"agree": 0, "disagree": 0, "too_close_to_tell": 1}, "mean_difference": -0.015, "mean_absolute_difference_as_percent_of_the_mean_size": 8.3, "mean_absolute_difference_in_changes_between_members_as_percent_of_their_mean_size": null}, "PBEsol against r²SCAN": {"on_each_member's_sign": {"agree": 2, "disagree": 0}, "on_each_pair's_order": {"agree": 0, "disagree": 0, "too_close_to_tell": 1}, "mean_difference": -0.025, "mean_absolute_difference_as_percent_of_the_mean_size": 13.9, "mean_absolute_difference_in_changes_between_members_as_percent_of_their_mean_size": null}}}]}